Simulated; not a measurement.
{"formula": "Al2CrS4", "space_group": "I-4", "property": "surface energy and band edges", "of": {"face": "(1 1 0)", "terminations": ["S, with Al at 0.10 Å beneath it as cut", "S, with AlCr at 0.09 Å beneath it as cut"]}, "method": {"name": "r²SCAN on a slab", "program": "dft"}, "notes": ["The cut breaks 5.3 Al–S (2.26 Å) and 2.6 Cr–S (2.42 Å) bonds per nm², for the two new faces together.", "The slab's two sides differ, so its energy and stress are their means, and any pair of numbers is in the order of the terminations.", "The slab is bare and stoichiometric. A learned potential (PET-OMat) chose its cut.", "The remaining notes are on the crystal's structure and ground state.", "r²SCAN can choose the wrong magnetic order, or give one to a crystal that really has none."], "caution": "Some of these results are doubtful; see the notes after them.", "values": {"mean_surface_energy_J_per_m2": null, "ionisation_energy_eV": null, "electron_affinity_eV": null}, "structure": {"cell": {"a": 5.701, "c": 9.43}, "sites": [["Al", "2a", 0, 0, 0], ["Al", "2c", 0, 0.5, 0.25], ["Cr", "2b", 0, 0, 0.5], ["S", "8g", 0.2265, 0.2494, 0.1253]], "relaxed_in": "r²SCAN", "starting_structure": "a calculated one from the Alexandria database", "slab": {"atoms": 70, "thickness_A": 20.2, "surface_cell": {"a": 6.2, "b": 12.41, "gamma": 98.9}}}, "ground_state": {"method": "r²SCAN", "program": "dft", "energy_above_hull_meV_per_atom": 64, "magnetic_order": "antiferromagnetic"}, "notes_on_the_results": {"notes": ["As cut, the slab has an electric field inside, from a polar cut or from charge that passes between its sides, and it wasn't relaxed. Another termination of this face needn't have one. Such a field tilts a slab's levels, and makes its energy depend on its thickness. So its figures are unreliable, and none is given as a value.", "The remaining notes are on the crystal's structure and ground state.", "Another structure of this formula, one from the Materials Project in space group Imma, lies 31 meV per atom below the crystal.", "Without a U, the gap in r²SCAN of a compound with moments on an open d shell can be several times too narrow."], "on_the_method": {"known_error": "None applies, since it gives no value."}}, "run_times": {"this_property": ["The learned potential PET-OMat, first guess at the structure, which DFT may not use (14 atoms): 8 s on 4 vCPUs (Intel Xeon).", "The learned potential PET-OMat, screening and relaxations of candidate slabs, 4 runs (at most 96 atoms): from 84 s (1 face) to 6.5 min (13 faces) on 16 vCPUs, summing to 11 min.", "r²SCAN single point, 25 runs (spin-polarised): from 21 s (14 atoms, 100 k-points) to 21 min (70 atoms, 54 k-points, cell with vacuum) on 16 vCPUs, summing to 1.8 h.", "r²SCAN single point, 2 runs (140 atoms, 30 k-points, spin-polarised, cell with vacuum): 8.0 to 8.9 min each on 32 vCPUs (AMD EPYC).", "r²SCAN relaxation in a fixed cell, 7 runs (spin-polarised, cell with vacuum): from 92 s (84 atoms, 4 k-points, 7 steps) to 22 min (84 atoms, 6 k-points, 14 steps) on 16 vCPUs, summing to 67 min.", "r²SCAN relaxation in a fixed cell (140 atoms, 12 k-points, spin-polarised, cell with vacuum, 18 steps): 14 min on 32 vCPUs (AMD EPYC).", "r²SCAN single point with band energies, 3 runs (spin-polarised): from 14 s (14 atoms, 75 k-points, bands at 1 k-point) to 11 min (70 atoms, 45 k-points, bands at 17 k-points, cell with vacuum) on 16 vCPUs (Intel Xeon), summing to 20 min.", "r²SCAN single point with band energies (14 atoms, 24 k-points, bands at 1 k-point, spin-polarised): 9 s on 4 vCPUs (AMD EPYC).", "r²SCAN single point with band energies (140 atoms, 30 k-points, bands at 14 k-points, spin-polarised, cell with vacuum): 8.6 min on 32 vCPUs (AMD EPYC).", "HSE06 single point with band energies (14 atoms, 24 k-points, bands at 5 k-points, spin-polarised): 50 s on 16 vCPUs (Intel Xeon).", "HSE06 single point (84 atoms, 4 k-points, spin-polarised, cell with vacuum): 5.9 min on 16 vCPUs (AMD EPYC).", "Together these used 78 vCPU-hours.", "These runs were for 6 cuts of its faces together."]}}